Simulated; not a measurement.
{"step": "H2O* → OH* + H*", "covered_by": "(MeCp)*, 3 in the cell, or 1.6 a nm²", "abbreviations": {"MeCp": "methylcyclopentadienyl, C6H7"}, "face": "Ir(211)", "about": "Part of a network of reactions for the thermal atomic layer deposition of Ir on itself. The slab was cut from the crystal at rev-vdW-DF2's lattice (a = 3.859 Å), and is 8.5 Å thick, with its lowest 50% of atoms held. It has (111) terraces three atoms wide, between (100) steps. In rev-vdW-DF2's tests of this slab with Cl, CO and an adatom, a finer k-mesh than the energies' moved an energy of adsorption by up to 0.008 eV (0.4%), a wider cell (where the site was the same) by 0.009 eV (0.5%), and more held layers by 0.02 eV (1.2%), where the percentages are of those energies' mean size.", "method": "Plane-wave PAW DFT in our DFT code. rev-vdW-DF2 made the structures and vibrations, from starts that learned potentials proposed, and r²SCAN+rVV10, optB88-vdW and RPBE are single points on those structures. optB88-vdW is close kin to rev-vdW-DF2, so their agreement shows little. RPBE has no dispersion, so it binds large fragments too weakly, to the slab and to each other. A star marks what is adsorbed. Energies are electronic, with no zero-point energy unless they say so. PET-MAD ran with D3 dispersion. The slab is Ir120, with its lowest 60 atoms held, in a cell of 1.82 nm² by 25 Å, with a dipole correction. Its k-mesh is 2×2 shifted for structures and 2×2 shifted for energies, which are extrapolated from a Gaussian smearing of 0.2 eV. Each energy had a search for lower electronic states. rev-vdW-DF2's also tested for a magnet, and the other methods have spin only where it found one. In a bond or a structure the slab's atoms are marked (s) and the layer's (l), and z is from the slab's highest atom under the layer alone. Atoms count as bonded within 1.22 times the sum of their covalent radii plus 0.1 Å, and hollows of different stacking aren't told apart. Wavenumbers are with the slab held still, so by the reduced mass the stretch of a bond to one of its atoms is too low, by up to about half where that atom is much the lighter. The layer is held still too, so the stretch of a heavy atom's bond to one of its light atoms can be several times too low. The layer's copies are spectators, and whatever the equation names is added to them. Every structure has that same count, which stay whole on the slab but are arranged anew, and its energy is taken against the layer alone, as its own search arranged it, which needn't be the lowest way. What is added can squeeze the spectators into the rest of a small cell, which can cost more than on a wide face at this coverage. Only a metal atom that is added, bare or in a complex, may bond to spectators, and not if one of its ligands is their like. Any other bond to one counts as another species, and so as another step. Whether such a layer would form, or last at a process's temperature, isn't tested here. Each reactant and product is at its lowest found, in a cell of its own with the whole layer.", "the_layer_alone_in_rev-vdW-DF2": {"copies_by_their_bonds": {"C to 1 Ir (×5)": 2, "C to 1 Ir (×4)": 1}}, "search": "The learned potential PET-MAD began 18 scans and 40 guesses with the bonds half made, tried tops in 64 further arrangements of the spectators, and refined the lowest. DFT tried 3 of its lowest paths, and a lower one may exist. Moves between sites, of the spectators too, are taken to be faster than the step.", "known_errors": ["Against 15 barriers of small molecules on Ru, Rh, Ir and NiAl, derived from measurements (three are those of functionals that match molecular beams, one of them RPBE), the mean absolute error was 0.41 eV (46% of the mean size) in rev-vdW-DF2, 0.50 (55%) in r²SCAN+rVV10, 0.35 (39%) in optB88-vdW and 0.16 (18%) in RPBE. On average rev-vdW-DF2 put the 7 from the gas 0.56 eV (77%) too low, the 5 splittings on the surface 0.29 eV (31%) too low and the 3 recombinations 0.28 eV (22%) too high. In rev-vdW-DF2, 29 differences between them of over 0.2 eV (0.87 on average) were 58% off, and 86% had the right sign. So rev-vdW-DF2 missed our pass mark (0.2 eV and 25%, with differences under 50% off and 85% right in sign). RPBE met it. Trends between faces are barely tested. No measured case had a halogen, a precursor or a large ligand, or was on Mo or a silicide.", "That check is of clean faces. Among spectators only two values were checked, water's binding among O on Ru and CO's barrier to burning among O on Rh (with 0.44 of a layer, against the measured 0.5), and the mean absolute error was 0.18 eV (20% of the mean size) in rev-vdW-DF2, 0.33 (37%) in r²SCAN+rVV10, 0.18 (21%) in optB88-vdW and 0.27 (30%) in RPBE. These are too few for a pass.", "A lower arrangement may exist. A fragment that is no step's reactant has seldom had such a start.", "Of 161 random states and tops on covered faces, a search twice as long from another seed found one lower by over 0.1 eV for 29 (18%), by 1.12 eV at most, and only a higher one for 25. It found one for 1 of the 2 that had none.", "In 14 random cases with no spin in the narrower cells, VASP's r²SCAN+rVV10 gave the saddles' heights over their two ends within 0.008 eV of this program's on average (1.0% of their mean size), and 0.04 eV at worst."], "outcome": "The top is a saddle that was converged on DFT's forces, with a negative curvature along its mode. DFT relaxations from its two sides gave the structures before and after it. Those could stop at 0.05 eV/Å, so either may be a shelf and no true minimum.", "top_above_the_reactants_eV": {"covered": {"rev-vdW-DF2": 0.55, "r²SCAN+rVV10": 0.6, "optB88-vdW": 0.58, "RPBE": 0.55, "range": "0.05 eV, 9% of their mean size (0.05 eV without RPBE)"}, "clean": {"rev-vdW-DF2": 0.62, "r²SCAN+rVV10": 0.68, "optB88-vdW": 0.63, "RPBE": 0.64}}, "top_above_the_free_molecule_eV": {"covered": {"rev-vdW-DF2": -0.08, "r²SCAN+rVV10": -0.19, "optB88-vdW": -0.06, "RPBE": 0.39, "range": "0.58 eV, 322% of their mean size (0.13 eV without RPBE)", "signs": "differ, but only by RPBE's"}, "clean": {"rev-vdW-DF2": -0.11, "r²SCAN+rVV10": -0.21, "optB88-vdW": -0.07, "RPBE": 0.36}}, "top_above_the_products_eV": {"covered": {"rev-vdW-DF2": 1.3, "r²SCAN+rVV10": 1.47, "optB88-vdW": 1.3, "RPBE": 1.23, "range": "0.24 eV, 18% of their mean size (0.17 eV without RPBE)"}, "clean": {"rev-vdW-DF2": 1.34, "r²SCAN+rVV10": 1.53, "optB88-vdW": 1.35, "RPBE": 1.3}}, "reaction_energy_eV": {"covered": {"rev-vdW-DF2": -0.74, "r²SCAN+rVV10": -0.87, "optB88-vdW": -0.73, "RPBE": -0.68, "range": "0.19 eV, 25% of their mean size (0.14 eV without RPBE)", "signs": "agree"}, "clean": {"rev-vdW-DF2": -0.73, "r²SCAN+rVV10": -0.84, "optB88-vdW": -0.72, "RPBE": -0.65}}, "rise_of_the_top_from_the_clean_face_eV": {"rev-vdW-DF2": 0.02, "r²SCAN+rVV10": 0.02, "optB88-vdW": 0.02, "RPBE": 0.03, "range": "0.01 eV, of values near zero (0.00 eV without RPBE)", "signs": "too near zero to tell"}, "rates": {"about": "By transition-state theory, at kT/h over the highest in free energy of the top and the two sides, with no tunnelling, diffusion or count of equivalent paths. Where two fragments meet, a constant is per site, and is to be multiplied by both coverages. The adsorbate's atoms vibrate harmonically on a rigid slab, with imaginary modes and those under 50 cm⁻¹ raised to that, which understates the entropy of what is loosely bound. They leave out the layer's own vibrations and the entropy of its arrangements.", "°C": [200, 300, 400], "forward": {"rev-vdW-DF2_zero_point_change_to_the_top_eV": -0.18, "rev-vdW-DF2_prefactor_over_the_top_at_300_°C_per_s": "2.8e+12", "log10_rate_constant_per_s": {"rev-vdW-DF2": [8.4, 9.1, 9.6], "r²SCAN+rVV10": [7.9, 8.7, 9.3], "optB88-vdW": [8.1, 8.9, 9.5], "RPBE": [8.4, 9.2, 9.7], "range": [0.5, 0.5, 0.4], "range_without_RPBE": [0.5, 0.4, 0.3]}}, "backward": {"rev-vdW-DF2_zero_point_change_to_the_top_eV": -0.07, "rev-vdW-DF2_prefactor_over_the_top_at_300_°C_per_s": "1.6e+13", "log10_rate_constant_per_s": {"rev-vdW-DF2": [0.0, 2.4, 4.1], "r²SCAN+rVV10": [-1.8, 0.9, 2.8], "optB88-vdW": [0.0, 2.4, 4.0], "RPBE": [0.7, 3.0, 4.5], "range": [2.5, 2.1, 1.7], "range_without_RPBE": [1.8, 1.5, 1.3]}}, "from_the_gas": {"about": "Of an ideal gas that is trapped at every collision, and then either leaves or takes this step, on 15 sites a nm². It assumes a free way to where the path begins, which may be a ready hole in the layer, so the real chance may be orders of magnitude lower.", "collisions_per_site_and_s_at_10_Pa": [19000.0, 17000.0, 16000.0], "log10_chance_per_collision_if_the_way_in_is_free": {"rev-vdW-DF2": [-0.9, -1.2, -1.3], "r²SCAN+rVV10": [-0.2, -0.4, -0.6], "optB88-vdW": [-1.2, -1.4, -1.5], "RPBE": [-5.9, -5.3, -4.8], "range": [5.7, 4.9, 4.2], "range_without_RPBE": [1.0, 1.0, 0.9]}}}, "in_rev-vdW-DF2": {"apart": {"H2O*": "O to 1 Ir", "H*": "H to 2 Ir", "OH*": "O to 2 Ir"}, "along_the_path": {"before": {"eV_against_the_top_on_the_structures_mesh": -0.51, "parting_O1–H3_Å": 0.98, "bonded": "O to 1 Ir"}, "top": {"eV_against_the_top_on_the_structures_mesh": 0.0, "parting_O1–H3_Å": 1.38, "bonded": "O to 1 Ir; H to 1 Ir"}, "after": {"eV_against_the_top_on_the_structures_mesh": -1.11, "parting_O1–H3_Å": 3.96, "bonded": "O to 2 Ir; H to 1 Ir"}}, "at_the_top": {"bonds_to_the_slab_Å": {"O1–Ir(s)": [2.11], "H3–Ir(s)": [1.78]}, "own_bonds_Å": {"O1–H2": 0.98}, "bader_charge_e": -0.2, "bader_charges_e": {"O1": -0.97, "H2": 0.54, "H3": 0.23}, "work_function_eV": {"the_layer_alone": 4.12, "with_it": 4.17}, "wavenumbers_cm-1": "1082i 68 205 406 435 780 913 1105 3550", "to_the_nearest_spectators_Å": ["H3–H(l) 3.73", "H2–H(l) 4.02", "O1–C(l) 4.62"], "structure_Å": "O1 0.00 0.00 1.78; H2 0.91 0.35 1.65; H3 0.07 -1.28 1.26; Ir(s) -0.97 0.39 -0.05; Ir(s) -0.49 -2.28 -0.10; H(l) -1.54 -4.52 2.14; H(l) 3.65 3.25 2.11; C(l) -4.29 -1.64 2.23"}}, "notes": ["Some of the clean face's values are from a cell of another width."], "doubts": ["The barrier to getting through the layer from the gas has no estimate here, and may be what limits this step."], "run_times": ["a search for a fragment's layers with the learned potential PET-MAD (224 atoms): 5,634 s on 16 vCPUs (AMD EPYC).", "anneals by molecular dynamics, and relaxations with a learned potential, and not DFT (159 atoms): 67 s on one shared H100.", "relaxations with a learned potential, and not DFT (159 atoms): 1 s on one shared H100.", "rev-vdW-DF2 relaxation of a slab in our DFT code, 4 runs (159 atoms): 487 to 920 s each on 16 vCPUs (AMD EPYC).", "rev-vdW-DF2 single point on a slab in our DFT code, with a search for lower electronic states, 4 runs (159 to 162 atoms): 77 to 511 s each on 16 vCPUs (AMD EPYC).", "a search for a fragment's poses with the learned potential PET-MAD (123 atoms): 286 s on 16 vCPUs (AMD EPYC).", "a search for a step's saddles with the learned potential PET-MAD, 2 runs (123 to 162 atoms): 1,052 to 1,756 s each on 16 vCPUs (AMD EPYC, Intel Xeon).", "a search for a fragment's poses among spectators with the learned potential PET-MAD (162 atoms): 681 s on 16 vCPUs (AMD EPYC).", "rev-vdW-DF2 search for a saddle and its ends in our DFT code, with the learned potential PET-MAD choosing the steps (162 atoms): 8,164 s on 16 vCPUs (Intel Xeon).", "r²SCAN+rVV10 single point on a slab in our DFT code, with a search for lower electronic states, 2 runs (159 to 162 atoms): 270 to 339 s each on 16 vCPUs (AMD EPYC).", "optB88-vdW single point on a slab in our DFT code, with a search for lower electronic states, 2 runs (159 to 162 atoms): 145 to 210 s each on 16 vCPUs (Intel Xeon).", "RPBE single point on a slab in our DFT code, with a search for lower electronic states, 2 runs (159 to 162 atoms): 82 to 112 s each on 16 vCPUs (AMD EPYC, Intel Xeon).", "rev-vdW-DF2 force constants of an adsorbate by finite differences in our DFT code (162 atoms): 999 s on 16 vCPUs (Intel Xeon)."]}